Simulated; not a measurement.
{"formula": "Ba3BiP", "space_group": "Pnma", "property": "vacancy", "of": {"defect": "Ba vacancy", "site": ["Ba", "8d", 0.1937, 0.0573, 0.6896], "charge": 0}, "method": {"name": "r²SCAN+rVV10 supercell, relaxed in a fixed cell", "program": "dft", "known_error": "In 25 pure metals the vacancy's energy was 0.3 eV from the measured one on average and up to 1.1 eV off, and five vacancies other than O's in compounds with a gap were 0.2 to 1.1 eV too low; no alloy or metallic compound was checked, and of magnetic compounds only two oxides, whose O vacancies were 0.3 and 0.9 eV too high."}, "notes": ["It is in a supercell of 60 atoms that repeats every 12.1 Å.", "In the compound the chemical potential of Ba is at most its element's, and wherever it is lower, the vacancy costs less by as much.", "This functional tends to spread holes that may really be localised, with a distortion and a deep level, and no starting structure was made to localise a single one.", "Only the neutral defect was calculated, though in a crystal with a gap a charged one may cost less.", "An element's sites are numbered in the order in which the structure lists them.", "The values leave out spin–orbit coupling."], "caution": "Some of these results are doubtful; see the notes after them.", "values": {"formation_energy_with_its_atom_put_in_its_element_eV": 4.37, "the_same_with_no_atom_moved_eV": 4.83, "element_as": "bcc Ba (space group Im-3m)", "change_of_net_moment_muB": null}, "structure": {"cell": {"a": 8.824, "b": 11.883, "c": 8.239}, "sites": [["Ba", "4c", 0.0473, 0.25, 0.1125], ["Ba", "8d", 0.1937, 0.0573, 0.6896], ["Bi", "4c", 0.427, 0.25, 0.9758], ["P", "4a", 0, 0, 0]], "relaxed_in": "r²SCAN+rVV10", "starting_structure": "a guess, made by putting other elements into another crystal's structure, and relaxing or resizing it with learned potentials"}, "ground_state": {"method": "r²SCAN+rVV10", "program": "dft", "energy_above_hull_meV_per_atom": 0, "magnetic_order": "none"}, "notes_on_the_results": {"notes": ["Of the sites that DFT relaxed, the cheapest is Ba2.", "Relaxing moves the nearest atoms: 2 P by 0.05 to 0.19 Å outwards; 1 Bi by 0.19 Å outwards.", "It has a moment of 1.56 μB. This cell's electrons don't divide between the spins in whole numbers, as a lone defect's would, so its moment is unsure. The crystal's gap in r²SCAN+rVV10 is 0.98 eV, and the vacancy leaves 2.0 holes in the valence band or near it. Electrons or holes crowd the band of so small a cell, and an estimate of that, 0.08 eV, has been taken off the energy.", "One Bi lies 10.5 Å away, about as far as the supercell reaches, yet its bond to one Ba, which is 9.4 Å from the defect, goes from 4.18 to 4.08 Å. So the distortion may be that of the defect and its copies together, and a lone one's may differ. A learned potential (PET-OMat) gave DFT its first guesses. It also pushed the atoms around this vacancy to look for other minima, and the lowest that it reached in that way led DFT to the same energy as another starting structure. From the undistorted crystal, DFT reached the same energy. Also relaxed: Ba1, 0.14 eV higher (its largest move is Ba's 0.25 Å).", "The remaining notes are on the crystal's structure and ground state.", "Learned potentials relaxed some other structures of this formula and put them higher, and DFT didn't calculate them, so one may still be lower.", "Spin–orbit coupling narrows the gap in r²SCAN+rVV10 little, if at all. In our tests on such compounds of Pb, Bi or Po, that gap was typically 20 to 30% narrower than HSE06's, which may itself be too wide."]}, "run_times": {"this_property": ["The learned potential PET-OMat, relaxations of a supercell with a vacancy (59 atoms, 2 defect positions): 34 s on 16 vCPUs (Intel Xeon).", "r²SCAN+rVV10 relaxation in a fixed cell, 9 runs (6 k-points): from 83 s (59 atoms, 4 steps) to 7.2 min (59 atoms, spin-polarised, 7 steps) on 16 vCPUs (Intel Xeon), summing to 33 min.", "r²SCAN+rVV10 single point, 22 runs: from 27 s (20 atoms, 54 k-points) to 8.1 min (59 atoms, 18 k-points, spin-polarised) on 16 vCPUs, summing to 64 min.", "r²SCAN+rVV10 single point (20 atoms, 18 k-points): 22 s on 4 vCPUs (Intel Xeon).", "Together these used 26 vCPU-hours.", "Its runs, timed or not, include those on the perfect crystal, but not any shared ones behind its element's energy."]}}